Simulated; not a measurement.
{"formula": "SrAl2Sb2O7", "space_group": "R32", "property": "electronic permittivity and Born charges", "method": {"name": "HSE06 perturbation theory, with the ions held, on the structure from r²SCAN", "program": "dft", "known_error": "In our tests of HSE06 on 19 crystals without moments, the electronic permittivity was typically 2% from the measured one, and at worst 35% too low."}, "notes": ["The indices and the reflectance, at normal incidence, hold well below the gap and above the vibrations, and the polarisability is by Clausius and Mossotti's relation. A single permittivity is a mean over directions, and the single index and the reflectance follow from the mean electronic permittivity. The principal indices are listed lowest first, and the birefringence is their spread.", "Tensors have x along a and y in the plane of a and b, and a Born tensor is that of the atom at its site's listed position, with a row for each direction of the field. An element's sites are numbered in the structure's order.", "The structure's stability wasn't tested in HSE06.", "The values leave out spin–orbit coupling.", "The remaining notes are on the crystal's structure and ground state.", "The gap in r²SCAN is typically 20 to 30% too narrow, by our tests."], "structure": {"cell": {"a": 5.36, "c": 23.355}, "sites": [["Sr", "3a", 0, 0, 0], ["Al", "6c", 0, 0, 0.4263], ["Sb", "6c", 0, 0, 0.2214], ["O", "3b", 0, 0, 0.5], ["O", "18f", -0.0002, 0.613, 0.0672]], "relaxed_in": "r²SCAN", "starting_structure": "a calculated one, made by putting other elements into a structure from the Materials Project or the Crystallography Open Database and relaxing it with the learned potential PET-OMat"}, "values": {"electronic_permittivity": 3.19, "refractive_index": 1.79, "principal_refractive_indices": [1.699, 1.829, 1.829], "birefringence": 0.13, "reflectance_below_the_gap": 0.08, "electronic_polarisability_Å3_per_formula_unit": 19.5, "electronic_permittivity_tensor": [[3.35, 0, 0], [0, 3.35, 0], [0, 0, 2.89]], "born_charges_e": [{"site": "Sr", "mean": 2.65, "tensor": [[2.45, 0, 0], [0, 2.45, 0], [0, 0, 3.06]]}, {"site": "Al", "mean": 2.61, "tensor": [[2.86, -0.34, 0], [0.34, 2.86, 0], [0, 0, 2.11]]}, {"site": "Sb", "mean": 2.68, "tensor": [[2.93, -0.04, 0], [0.04, 2.93, 0], [0, 0, 2.16]]}, {"site": "O1", "mean": -2.0, "tensor": [[-1.9, 0, 0], [0, -1.9, 0], [0, 0, -2.19]]}, {"site": "O2", "mean": -1.87, "tensor": [[-2.13, -0.58, 0.32], [-0.71, -1.91, 0.67], [0.02, 0.42, -1.57]]}]}, "ground_state": {"method": "r²SCAN", "program": "dft", "energy_above_hull_meV_per_atom": 25, "magnetic_order": "none"}, "run_times": {"this_property": ["HSE06 single point (12 atoms, 16 k-points): 10 s on 16 vCPUs (Intel Xeon).", "HSE06 DFPT permittivity and Born charges with their ground state (12 atoms, 16 k-points, further k-points of its own for the field's response): 50 s on 16 vCPUs (Intel Xeon).", "Together these used 16 vCPU-minutes."]}}